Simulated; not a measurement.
{"formula": "BaSe3", "space_group": "P-42_1m", "property": "second-order optical susceptibility", "method": {"name": "r²SCAN perturbation theory to third order, for the electrons at low frequency with the ions held, on the structure from r²SCAN+rVV10", "program": "The DFT code, with our own scripts for the figures over directions", "known_error": "In our tests on CdTe, ZnGeP₂, GaAs and ZnO, whose gaps in r²SCAN are under 1.5 eV, the largest entries were 1.2, 1.2, 1.35 and 3.2 times those measured with infrared light (ZnO's by Zu et al., arXiv:2304.14532), and a smaller entry was far rougher."}, "notes": ["The response has local fields but no excitons, and keeps r²SCAN's own gap, which is about 1.4 eV on its k-mesh, though a mesh can miss the band edges.", "d is half of χ⁽²⁾, in Voigt's notation with x, y and z along a, b and c. Symmetry, and Kleinman's at low frequency, gives the entries that aren't listed, and all change sign in the inverted crystal.", "A powder's d is Kurtz and Perry's root mean square over orientations, which ignores phase matching. The largest d is a size, without its sign.", "The remaining notes are on the crystal's structure and ground state.", "The gap in r²SCAN+rVV10 is typically 20 to 30% too narrow, by our tests."], "caution": "The crystal's structure or ground state is in some doubt; see the notes after the results.", "values": {"powder_d_pm_per_V": 6.27, "largest_d_with_pump_and_harmonic_polarised_alike_pm_per_V": 8.57, "light_polarised_for_that_d": "at θ = 55° from z and φ = 45° from x", "d_pm_per_V": {"d14": -7.42}, "refractive_indices_for_light_polarised": {"across c": 2.711, "along c": 2.654}, "miller_ratio_pm_per_V": 0.026}, "structure": {"cell": {"a": 7.297, "c": 4.233}, "sites": [["Ba", "2a", 0, 0, 0], ["Se", "2c", 0, 0.5, 0.1713], ["Se", "4e", 0.1917, 0.6917, 0.4848]], "relaxed_in": "r²SCAN+rVV10", "starting_structure": "a measured one from the Crystallography Open Database"}, "ground_state": {"method": "r²SCAN+rVV10", "program": "dft", "energy_above_hull_meV_per_atom": 0, "magnetic_order": "none"}, "notes_on_the_results": {"notes": ["Miller's ratio is the powder's d over the cube of the mean linear susceptibility. The run bounds its own numerical error at 0.13 pm/V in an entry of d.", "The remaining notes are on the crystal's structure and ground state.", "Learned potentials relaxed some other structures of this formula and put them higher, and DFT didn't calculate them, so one may still be lower."]}, "run_times": {"this_property": ["r²SCAN DFPT Raman tensors and χ⁽²⁾ with their ground state (8 atoms, 96 k-points, 200-point k-mesh for the density and further k-points of its own for the field's response): 2.0 min on 16 vCPUs (AMD EPYC)."]}}